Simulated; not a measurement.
{"film": "amorphous In–Ga oxide (In:Ga = 1:1)", "defect": "an oxygen vacancy", "series": "Oxygen vacancies in amorphous In–Ga oxide (In:Ga = 1:1), from site to site", "method": "Plane-wave PAW DFT in our DFT code, at the one k-point (¼, ¼, ¼) and at the film's own fixed lattice. r²SCAN found the structures, with the middle of a smooth cutoff at 330 eV in the searches and then at 540 eV. HSE06, DD-PBE0 and HISS are single points at those structures, at 510 eV. DD-PBE0 has 1/ε∞ = 0.275 of exact exchange, by the film's calculated ε∞, and HISS is a double range-separated hybrid. An even number of electrons was relaxed without spin, and then tested for a lower magnetic state in r²SCAN, but in the hybrids only at saddles with a narrow gap. \"HSE06, relaxed\" is no single point, but has each structure converged again in HSE06. At each charge DFT relaxed starting structures about the site, and for a full shell that stayed there a learned potential proposed more. The lowest form at the site was taken, which needn't be the lowest in the cell. Where hops were searched, it then settled, step by step, into any lower minimum that it reaches with its electrons kept, either over less than 0.2 eV or, if that minimum is no hop away, by a way no higher than its lowest hop. Values are for the settled form unless they say otherwise. A vacancy lies at that O site of the perfect film which is left over when all O are matched to those by the least movement, so it can move while trapped electrons stay on some of the same metals. An ionised one often settles at another site, and its main level then includes that move. Annealing, which wasn't done, would let an ionised one find lower sites and the glass close up further about it, and so raise its levels. A formation energy has the Fermi level at the conduction edge, counts O from ½O₂ and H from ½H₂ at rest, and has Kumagai and Oba's correction for a charge's images. A level (q/q′) is the Fermi level at which those charges tie. Levels are counted from the same method's conduction edge in the perfect cell, with its atoms at rest, so a negative one is in the gap and a positive one in the band. That edge is at Γ, from a 2×2×2 mesh. Electrons that spread over more than a quarter of the atoms are the band's, and give no value. Atoms' shares and charges, lengths and harmonic wavenumbers are r²SCAN's. A free energy adds the ideal gas and three modes for each atom that comes or goes, and no other change in the film's vibrations or edges. To see whether the glass itself had relaxed, each full shell's form was undone, with any missing O put back in the best of up to 25 holes. A form one hop away wasn't, and may include such a gain. It's the end of one of the lowest few hops, and others may end lower. In, Ga and Zn count as bonded to O within 2.65, 2.35 and 2.5 Å, and to H within 2.45, 2.2 and 2.25. A bond to O is broken or made if it passes that by 0.15 Å on both sides. Coordinates are in Å from the O, the vacant site, the H or the middle of two H.", "film's_making": "The film is modelled by 8 cubic, periodic and stoichiometric cells of 180 atoms, with no surface and no hydrogen of their own. A learned potential cooled each from a melt, at 10 K/ps from 1,900 to 700 K, at no pressure. r²SCAN relaxed the cells to zero pressure, though a cube keeps a shear stress of about 1 GPa, and aged them: it put a vacancy (neutral, and +2) or a proton at each O, or a hydride beside each metal atom, relaxed, undid that and relaxed again, and kept any form that was over 0.04 eV lower with no O–O or metal–metal bond. A wider search can still find lower ones. A sputtered or ALD film isn't made so, and its structure may differ.", "known_errors": "At 34 sites r²SCAN's search was repeated with twice the effort and another seed. Of their 60 forms, 49 kept their energy within 0.05 eV. Seven came out lower, by up to 0.4 eV (about 30% of r²SCAN's gap), and four higher, by up to 0.75. Forms in five compositions were relaxed again in cells eight times as large, in r²SCAN at the lower cutoff and with no new search. Some bare vacancies then gave their electrons to the band, and fell by 0.4 to 1.5 eV (30% of r²SCAN's gap or more), so the small cell can hold forms that a film wouldn't. They were all three neutral ones whose filled level lay within 0.3 eV of the conduction edge, three of 13 from there to 0.7, and seven of nine at +1 within 0.6, but none of 13 deeper forms. With electrons kept at the defect, 39 levels moved by 0.05 eV (root mean square; 4% of that gap), and 81 formation energies by 0.06, but 20 others, in which more than five atoms move over 0.5 Å, by 0.18 (15%). At the same structures, 16 r²SCAN levels differed in VASP by 0.04 eV, and 40 formation energies by 0.07 (root mean squares; 3 and 5% of the gap). From each method's conduction edge, 29 levels lay on average 0.57 eV higher in r²SCAN than in the RPA with G₀W₀'s edge, and 0.40 higher in HSE06 (19 and 14% of G₀W₀'s gap). DD-PBE0's and HISS's differed from the RPA's by 2 and 5% of it (root mean squares), though their gaps are 17% wider. Where the ionised vacancy barely stays at its site, how far it settles depends on the search. ", "lab_check": "We found no measured thermodynamic level or formation energy of this defect in an amorphous film, so those and their trends with composition are unchecked. In crystalline ZnO, each method makes the vacancy deep, with no stable +1 charge, as is observed. Its filled level's depth there was 32% (1.0 eV) less than its absorption peak's energy in HSE06, which misses our bar of 0.8 eV, and 9 to 11% less in DD-PBE0 and HISS. With no bar set, 53 neutral vacancies' filled levels in amorphous InGaZnO₄ were compared with the mean optical depths of states in two sorts of transistor, which were put down to vacancies only by comparison with DFT. On average HSE06's were 17 and 31% too shallow, DD-PBE0's 36 and 13% too deep, and HISS's within 15%. HSE06's gap of amorphous InGaZnO₄ is 21% under measured ones, and DD-PBE0's and HISS's are 8 to 9% over.", "cell": {"atoms": "In36 Ga36 O108", "side_Å": 13.31, "film's_density_g/cm³": 6.02}, "site": "cell 4, site 108 (InGa2), an O that was chosen at random, apart from its cell's others", "that_O_in_the_perfect_film": {"its_metals_(and_how_many_O_each_has)": "Ga at 1.81 Å (5 O), Ga at 1.82 Å (4 O), In at 2.16 Å (6 O)", "Bader_charge_e": -1.3, "electron's_potential_energy_over_the_mean_at_O_eV": -0.06, "atoms_within_3.5_Å_xyz": "O 0.00 0.00 0.00; Ga 1.29 0.57 -1.13; Ga -1.38 -0.74 -0.93; In -0.39 1.14 1.79; O 2.78 -0.30 -0.06; O -2.50 0.68 -1.27; O -2.28 0.37 1.75; O -0.67 -1.77 -2.29; O 0.11 1.63 -2.52; O 0.92 -0.60 2.82; O 2.05 2.18 -0.68; O -2.51 -1.81 0.00; O -1.35 2.76 0.39; O 1.44 1.93 2.20; O 1.52 -2.91 -0.51; O 2.18 -0.30 -2.62; In 2.62 -1.44 1.71"}, "cell's_gap_eV": {"r²SCAN": 1.42, "HSE06": 2.5, "DD-PBE0": 3.45, "HISS": 3.5, "HSE06, relaxed": 2.54}, "calculated_static_permittivity_in_the_correction": 12.9, "charges": [{"charge": "+2", "starting_structures": "24, of which 24 went to another place or bonding", "has_settled_at_another_O_site": {"its_metals_(and_how_many_O_each_has)": "In at 2.12 Å (6 O), In at 2.15 Å (5 O), In at 2.23 Å (7 O), In at 2.42 Å (6 O)", "Bader_charge_e": -1.27, "electron's_potential_energy_over_the_mean_at_O_eV": 0.1}, "from_the_chosen_site_Å": 4.93, "film's_change": {"furthest_move": "O by 2.71 Å", "move_over_0.5_Å": "11 O and 4 In", "bonds_broken": "9 In–O", "bonds_made": "5 In–O and 2 Ga–O"}, "atoms_within_3.5_Å_xyz": "O -1.17 0.77 1.46; O 1.08 -1.74 -0.06; O 0.45 1.52 -1.33; In 0.39 -0.73 1.90; In 2.05 0.08 -0.91; O 2.09 0.39 1.20; In -1.23 2.17 -0.04; In -0.28 -2.14 -1.59; O 1.30 -1.01 -2.73; O -2.19 -1.41 -2.04; O -1.08 -2.27 2.17; O -2.65 1.58 -1.51", "formation_energy_eV": {"r²SCAN": 2.41, "HSE06": 2.6, "DD-PBE0": 3.45, "HISS": 3.69, "HSE06, relaxed": 2.66}, "of_which_the_images'_correction_in_r²SCAN_eV": 0.29}, {"charge": "+1", "starting_structures": "3, of which 1 gave electrons to the conduction band", "trapped_electrons": {"of_the_highest_filled_level": "Ga with 4 O has 19% (and gains 0.41 e), Ga with 3 O has 17% (and gains 0.38 e)", "closest_of_those_metals": "Ga–Ga at 2.73 Å, against 2.99 in the perfect film"}, "film's_change": {"furthest_move": "In by 0.36 Å"}, "trapped_electrons'_Kohn–Sham_level_eV": {"r²SCAN": -1.42, "HSE06": -2.13, "DD-PBE0": -3.01, "HISS": -2.86, "HSE06, relaxed": -2.09}, "formation_energy_eV": {"r²SCAN": 4.66, "HSE06": 4.8, "DD-PBE0": 5.28, "HISS": 5.68, "HSE06, relaxed": 4.83}, "of_which_the_images'_correction_in_r²SCAN_eV": 0.11}, {"charge": "0", "starting_structures": "28, of which 6 gave electrons to the conduction band", "trapped_electrons": {"of_the_highest_filled_level": "Ga with 3 O has 15% (and gains 0.74 e), Ga with 3 O has 11% (and gains 0.49 e)", "closest_of_those_metals": "Ga–Ga at 2.45 Å, against 2.99 in the perfect film"}, "film's_change": {"furthest_move": "O by 0.81 Å", "move_over_0.5_Å": "2 O", "bonds_broken": "2 In–O and 1 Ga–O", "bonds_made": "1 Ga–O"}, "atoms_within_3.5_Å_xyz": "Ga 1.13 0.34 -0.82; Ga -1.14 -0.56 -0.94; In -0.51 1.52 2.08; O 2.70 -0.36 0.07; O -2.20 0.45 1.76; O 1.91 2.01 -0.70; O -2.44 0.75 -1.29; O -2.37 -1.67 -0.09; O -0.65 -1.73 -2.33; O -1.32 2.78 0.52; O 1.17 -0.72 2.82; O 1.45 1.88 2.16; O 2.07 -0.30 -2.56; O 1.54 -2.92 -0.46; O -0.09 1.90 -2.82", "trapped_electrons'_Kohn–Sham_level_eV": {"r²SCAN": -1.41, "HSE06": -2.15, "DD-PBE0": -3.02, "HISS": -2.83, "HSE06, relaxed": -2.19}, "formation_energy_eV": {"r²SCAN": 3.58, "HSE06": 3.38, "DD-PBE0": 3.42, "HISS": 3.76, "HSE06, relaxed": 3.36}}], "level_(+2/0)_from_the_conduction_edge_eV": {"r²SCAN": 0.59, "HSE06": 0.39, "DD-PBE0": -0.01, "HISS": 0.03, "HSE06, relaxed": 0.35}, "stable_charge_at_the_conduction_edge,_before_any_hop": {"r²SCAN": "+2", "HSE06": "+2", "DD-PBE0": "0", "HISS": "+2", "HSE06, relaxed": "+2"}, "those_methods_agree_on_it": false, "levels_with_every_charge_at_the_chosen_site_eV": {"(+1/0)": {"r²SCAN": -1.08, "HSE06": -1.43, "DD-PBE0": -1.85, "HISS": -1.93, "HSE06, relaxed": -1.47}}, "note_on_the_runs": "A run of rough relaxations has up to four, with the time of all and the steps of the longest.", "run_times": ["rough r²SCAN relaxations of a search, in our DFT code, 32 runs (179 to 180 atoms): 73 to 719 s each on 8 vCPUs (AMD EPYC, Intel Xeon).", "relaxations with a learned potential, and not DFT (179 atoms): 7 s on one shared H100.", "r²SCAN relaxation and single point, in our DFT code, 3 runs (179 atoms): 304 to 539 s each on 8 vCPUs (AMD EPYC, Intel Xeon).", "single points in HSE06, DD-PBE0, HISS, with the search for lower states, in our DFT code, 3 runs (179 to 180 atoms): 39 to 48 s each on one H200.", "HSE06 relaxation and single point, in our DFT code, 3 runs (179 to 180 atoms): 21 to 30 s each on one H200.", "rough r²SCAN relaxations of a search, in our DFT code (179 atoms): 450 s on 4 vCPUs (Intel Xeon).", "single points in HSE06, DD-PBE0, HISS, with the search for lower states, in our DFT code (179 atoms): 183 s on one H100.", "HSE06 relaxation and single point, in our DFT code (179 atoms): 69 s on one H100.", "the molecule O₂ in each method, in our DFT code (2 atoms): 256 s on 8 vCPUs (AMD EPYC).", "r²SCAN force constants by finite differences, in our DFT code (180 atoms): 330 s on 8 vCPUs (AMD EPYC).", "rough r²SCAN relaxations of a search, in our DFT code (180 atoms): 12 s on one H200.", "r²SCAN relaxation and single point, in our DFT code (180 atoms): 20 s on one H200.", "single points in r²SCAN, HSE06, DD-PBE0, HISS, with the search for lower states, in our DFT code (180 atoms): 140 s on one H200.", "single points in HSE06, with the search for lower states, in our DFT code (180 atoms): 45 s on one H200."]}